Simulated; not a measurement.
{"formula": "Rb2SrPaTe4", "space_group": "P2/m", "property": "effective masses", "method": {"name": "r²SCAN+rVV10 without spin–orbit coupling or phonons, as the bare bands' conductivity masses, averaged over each edge's carriers at 300 K", "program": "The DFT code and BoltzTraP2 26.3.1"}, "notes": ["A carrier's mass is the harmonic mean over directions.", "The distance to the next band is the least at one k-point, among the states within 0.1 eV of the edge.", "The moments are held in their order, which a real crystal may have lost at 300 K. Another order, even of nearly the same energy, can halve or double a heavy mass.", "Values are capped at 50 mₑ. A heavier mass is only rough, and the interpolation's noise can make it far too light.", "The magnetic cell is 4 times as large as the crystal's primitive cell. That folds the bands, so the next band can be the same one, brought from another wavevector.", "In reality an actinide's 5f bands are much changed by spin–orbit coupling and by correlation, which are left out, so the figures for any edge that is made of them are only a rough guide.", "The remaining notes are on the crystal's structure and ground state.", "Few compounds of Pa have been made, so a missing competing phase is likelier than usual.", "A partly filled 5f shell has several states in r²SCAN, and a calculation can end in one that is up to 0.1 eV per atom above the lowest, with another gap and another ranking of the magnetic orders.", "With moments on an open 5f shell, the gap in r²SCAN+rVV10 was typically one to two thirds of HSE06's in our tests, both without spin–orbit coupling, which may narrow them.", "With spin–orbit coupling a gap in r²SCAN+rVV10 is usually too narrow, so it needn't be nearer the real one than the gap without.", "r²SCAN+rVV10 can choose the wrong magnetic order, or give one to a crystal that really has none."], "caution": "Some of these results are doubtful; see the notes after them.", "structure": {"cell": {"a": 8.121, "b": 4.674, "c": 8.81, "beta": 107.58}, "sites": [["Rb", "1a", 0, 0, 0], ["Rb", "1e", 0.5, 0.5, 0], ["Sr", "1f", 0, 0.5, 0.5], ["Pa", "1g", 0.5, 0, 0.5], ["Te", "2m", 0.2575, 0, 0.709], ["Te", "2n", 0.2813, 0.5, 0.295]], "relaxed_in": "r²SCAN+rVV10", "starting_structure": "a calculated one from the Alexandria database"}, "values": {"electron_mass_mₑ": "over 50", "electron_masses_by_direction_mₑ": {"at 2° from a": "over 50", "along b": "over 50", "at 2° from the normal to the ab plane": "over 50"}, "electron_density_of_states_mass_mₑ": 12, "effective_density_of_conduction_states_at_300_K_per_cm3": 1.1e+21, "distance_to_the_next_conduction_band_of_its_spin_eV": 0.06, "hole_mass_mₑ": "over 50", "hole_masses_by_direction_mₑ": {"along b": "over 50", "along a": "over 50", "normal to the ab plane": "over 50"}, "hole_density_of_states_mass_mₑ": 17, "effective_density_of_valence_states_at_300_K_per_cm3": 1.7e+21, "distance_to_the_next_valence_band_of_its_spin_eV": 0.04}, "ground_state": {"method": "r²SCAN+rVV10", "program": "dft", "energy_above_hull_meV_per_atom": 1, "magnetic_order": "antiferromagnetic"}, "notes_on_the_results": {"notes": ["Electrons: 100 mₑ at 2° from a, 310 along b and 910 at 2° from the normal to the ab plane, with a harmonic mean of 210. Their density-of-states mass, with all bands and valleys, is 12.2 mₑ. At the edge's own wavevector, the next band of its spin lies 0.12 eV higher. Among the states within 0.1 eV of the edge, that vertical distance falls to about 0.06 eV.", "Holes: 2700 mₑ along b, 4100 along a and 30000 normal to the ab plane, with a harmonic mean of 4600. Their density-of-states mass, with all bands and valleys, is 16.8 mₑ. At the edge's own wavevector, the next band of its spin lies 0.04 eV lower. Among the states within 0.1 eV of the edge, that vertical distance is no smaller.", "The gap of these bands, 0.83 eV, is well under HSE06's, 2.08, so their edges may be other states than the real ones, or have other shapes.", "The remaining notes are on the crystal's structure and ground state.", "The ground state's moments on protactinium are the spins alone, without the orbital moments that spin–orbit coupling brings. The real moments on protactinium, and their order, may be quite different, or they may vanish.", "The ground state's band edges weren't searched for again with spin–orbit coupling, so its gap with that may be too wide."], "on_the_method": {"known_error": "We have no test on magnets or on bands as narrow as its electrons' and holes', whose masses depend strongly on the functional, and whose real carriers often hop as small polarons."}}, "run_times": {"this_property": ["r²SCAN+rVV10 single point with band energies, 5 runs (32 atoms, 36 k-points, spin-polarised): from 2.1 min (bands at 5 k-points) to 29 min (bands at 320 k-points) on 16 vCPUs, summing to 71 min.", "BoltzTraP2, band interpolation and Boltzmann transport (32 atoms, 18 bands, 42 irreducible k-points): 5 s on 4 vCPUs (AMD EPYC).", "Together these used 19 vCPU-hours."]}}